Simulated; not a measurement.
{"formula": "LaMn4O(BO3)3", "space_group": "Cm", "property": "surface energy and band edges", "of": {"face": "(0 0 1)", "terminations": ["2 O, with La at 0.29 Å beneath it as cut", "2 O, with B at 0.20 Å beneath it as cut"]}, "method": {"name": "r²SCAN+U (U = 1.7 eV on Mn) on a slab", "program": "dft"}, "notes": ["The cut breaks 16.5 Mn–O (2.19 to 2.56 Å) and 3.3 La–O (2.31 to 2.40 Å) bonds per nm², for the two new faces together.", "The slab's two sides differ, so its energy and stress are their means, and any pair of numbers is in the order of the terminations.", "With a U, the d or f electrons at a face may have several states, and no other was sought.", "The slab is bare and stoichiometric. A learned potential (PET-OMat) chose its cut.", "The remaining notes are on the crystal's structure and ground state.", "In our tests on oxides of divalent Mn or Ni, the gap in r²SCAN with a U was mostly too narrow, by up to 1.8 eV.", "r²SCAN+U can choose the wrong magnetic order, or give one to a crystal that really has none."], "caution": "Some of these results are doubtful; see the notes after them.", "structure": {"cell": {"a": 7.816, "b": 15.512, "c": 3.447, "beta": 100.25}, "sites": [["La", "2a", -0.0022, 0, -0.0017], ["Mn", "4b", 0.1557, 0.3845, 0.3476], ["Mn", "4b", 0.2968, 0.1783, 0.6775], ["B", "2a", 0.3994, 0, 0.7248], ["B", "4b", 0.4762, 0.3011, 0.1058], ["O", "2a", 0.2223, 0, 0.6032], ["O", "2a", 0.799, 0, 0.4152], ["O", "4b", 0.129, 0.1532, 0.1115], ["O", "4b", 0.3212, 0.3353, 0.9133], ["O", "4b", 0.478, 0.2235, 0.2974], ["O", "4b", 0.4852, 0.0776, 0.7835]], "relaxed_in": "r²SCAN+U (U = 1.7 eV on Mn)", "starting_structure": "a calculated one from the Open Quantum Materials Database", "slab": {"atoms": 108, "thickness_A": 20.4, "surface_cell": {"a": 7.82, "b": 8.68, "gamma": 63.3}}}, "values": {"mean_surface_energy_J_per_m2": null, "ionisation_energy_eV": null, "electron_affinity_eV": null}, "ground_state": {"method": "r²SCAN+U", "program": "dft", "energy_above_hull_meV_per_atom": 40, "magnetic_order": "antiferromagnetic"}, "notes_on_the_results": {"notes": ["As cut, the slab has an electric field inside, from a polar cut or from charge that passes between its sides, and it wasn't relaxed. Another termination of this face needn't have one. Such a field tilts a slab's levels, and makes its energy depend on its thickness. So its figures are unreliable, and none is given as a value."], "on_the_method": {"known_error": "None applies, since it gives no value."}}, "run_times": {"this_property": ["The learned potential PET-OMat, first guess at the structure, which DFT may not use (18 atoms): 12 s on 4 vCPUs (Intel Xeon).", "The learned potential PET-OMat, screening and relaxations of candidate slabs, 6 runs: from 8 s (at most 96 atoms) to 10 min (at most 96 atoms, 12 faces) on 16 vCPUs, summing to 21 min.", "r²SCAN+U single point, 26 runs (spin-polarised): from 8 s (18 atoms, 72 k-points) to 22 min (108 atoms, 49 k-points, cell with vacuum) on 16 vCPUs, summing to 2.5 h.", "r²SCAN+U single point, 2 runs (180 atoms, 28 k-points, spin-polarised, cell with vacuum): 12 to 14 min each on 32 vCPUs (AMD EPYC).", "r²SCAN+U relaxation in a fixed cell, 6 runs (spin-polarised, cell with vacuum): from 45 s (36 atoms, 15 k-points, 7 steps) to 23 min (108 atoms, 25 k-points, 10 steps) on 16 vCPUs, summing to 31 min.", "r²SCAN+U single point with band energies, 2 runs (spin-polarised): 8 s (18 atoms, 45 k-points, bands at 1 k-point) and 3.4 min (54 atoms, 18 k-points, bands at 38 k-points, cell with vacuum) on 16 vCPUs.", "HSE06 single point with band energies (18 atoms, 45 k-points, bands at 2 k-points, spin-polarised): 90 s on 16 vCPUs (Intel Xeon).", "HSE06 single point, 2 runs (spin-polarised, cell with vacuum): 2.2 min (36 atoms, 8 k-points) and 8.8 min (72 atoms, 9 k-points) on 16 vCPUs (Intel Xeon).", "Together these used 71 vCPU-hours.", "These runs were for 8 cuts of its faces together."]}}